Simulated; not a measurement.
{"formula": "Sr2SnS4", "space_group": "Ama2", "property": "lattice thermal conductivity", "of": {"temperature_K": 600}, "method": {"name": "the phonons' Boltzmann equation with three-phonon, four-phonon and isotope scattering, and wave-like tunnelling between branches, on forces from r²SCAN+rVV10", "program": "The DFT code, phono3py 4.13 and FourPhonon 1.3, with our own scripts for the force constants", "known_error": "In our tests near 300 K, some in PBEsol, crystals that were too anharmonic for this method or had imaginary modes came out at 0.3 to 4 times the measured value."}, "notes": ["An element's sites are numbered in the order in which the structure lists them.", "Wavevectors q are in the reciprocal axes of the conventional cell.", "The values leave out spin–orbit coupling.", "The remaining notes are on the crystal's structure and ground state.", "The gap in r²SCAN+rVV10 is typically 20 to 30% too narrow, by our tests."], "caution": "Some of these results are doubtful; see the notes after them.", "values": {"conductivity_W_per_m_K": null}, "structure": {"cell": {"a": 9.981, "b": 10.312, "c": 7.269}, "sites": [["Sr", "4a", 0, 0, 0], ["Sr", "4b", 0.25, 0.1912, 0.4607], ["Sn", "4b", 0.25, 0.2773, 0.9725], ["S", "4b", 0.25, 0.0701, 0.8145], ["S", "4b", 0.25, 0.4396, 0.7378], ["S", "8c", 0.0546, 0.2742, 0.1646]], "relaxed_in": "r²SCAN+rVV10", "starting_structure": "a measured one from the Crystallography Open Database"}, "ground_state": {"method": "r²SCAN+rVV10", "program": "dft", "energy_above_hull_meV_per_atom": 20, "magnetic_order": "none"}, "notes_on_the_results": {"notes": ["The conductivity isn't settled, since at 600 K the calculated widths of its phonons are on average 9.5% of their frequencies, and we trust this perturbation theory only up to 8%. Without four-phonon scattering, whose calculated rates are unsure once they are so high, the mean width would be 6.2%. The fitted force constants give no imaginary phonon.", "The solution itself came to 0.44 W/(m K), as a mean over directions. That and the figures below may be far off, and count as no values. In our tests, crystals that were too anharmonic mostly came out at 0.4 to 0.9 times their measured conductivities, but CuI at 4 times. The force constants were fitted to the forces in 100 randomly displaced supercells, with Born charges found by perturbation theory with r²SCAN.", "By direction, the solution came to 0.44 W/(m K) along a, 0.39 along b and 0.48 along c.", "The heat capacity is 1.52 MJ/(m³ K). In displacements as large as classical thermal motion's, the cubic forces are 28% of the harmonic ones. The strongest bonds set that figure, which says little of a loosely held atom. Over all the modes, most of which carry little heat, the phonons' widths are on average 9.5% of their frequencies, and would be 6.2% without four-phonon scattering. Four-phonon collisions make 28% of the scattering of those that carry the heat.", "Half of the heat is carried by phonons below 42 cm⁻¹, and nine tenths below 151, in a spectrum that reaches 380 and whose widest gap runs from 289 to 318. Half is carried by free paths of over 2.8 nm, in modes that hold 0.93% of the heat capacity. Half is carried by phonons that are faster than 1.8 km/s, and half by those that live longer than 1.5 ps. These medians follow whichever modes still carry the heat, so more scattering can raise them.", "By frequency, in steps of 25 cm⁻¹ from zero, the shares of the heat are 35, 23, 12, 9, 6, 5, 2, 2, 1 and 2%, with 4% above 250. By branch, counted from the lowest at each wavevector, the first 6 carry 16, 22, 15, 9, 4 and 2%, and the other 36 together 32%.", "These are the 8 modes with the largest shares of the heat on this mesh of 630 wavevectors, each with its number of equivalent wavevectors, its frequency, speed and lifetime, and their joint share: branch 3 at q = (0, 0, 1/9), ×2, 25 cm⁻¹, 4.7 km/s, 6.6 ps, 3.8%; branch 3 at q = (0, 1/5, 0), ×2, 23 cm⁻¹, 3.5 km/s, 7.7 ps, 3.4%; branch 2 at q = (1/7, 0, 0), ×2, 11 cm⁻¹, 2.4 km/s, 21 ps, 2.8%; branch 2 at q = (0, 1/5, 1/9), ×4, 20 cm⁻¹, 2.4 km/s, 7.8 ps, 2.4%; branch 2 at q = (0, 1/5, 0), ×2, 16 cm⁻¹, 2.4 km/s, 11 ps, 2.2%; branch 2 at q = (1/7, 1/5, 1/9), ×8, 23 cm⁻¹, 2.3 km/s, 4.2 ps, 2.1%; branch 1 at q = (1/7, 0, 0), ×2, 10 cm⁻¹, 2.1 km/s, 18 ps, 1.9%; branch 1 at q = (0, 0, 1/9), ×2, 11 cm⁻¹, 2.1 km/s, 14 ps, 1.7%. The modes nearest Γ also stand for the longer waves that the mesh misses, so their shares, and those of the lowest frequencies, depend on the mesh. The four-phonon rates are sampled at random, so the lifetime and share of a mode that is scattered mostly that way can be far off.", "It would be 29% higher without four-phonon scattering, the same with one isotope of each element, and the same by relaxation times. Tunnelling between modes gives 48% of it, or 0.21 W/(m K), which is left out of the shares of the heat above. Our own correction for the longest sound waves, which phono3py's mesh samples poorly, gives 7% of the conductivity. In grains of 100 nm, whose walls scatter every phonon, it is 0.42 W/(m K), or 95% as much. Of the heat in those grains, tunnelling aside, half is carried below 47 cm⁻¹ and nine tenths below 159, and the lowest three branches carry 49%. With the bulk crystal's tunnelling, the conductivity within such a grain is 0.42 W/(m K) along a, 0.37 along b and 0.46 along c. Tunnelling isn't calculated again for the mean values without four-phonon scattering, with one isotope of each element and in grains, but is held at 0.21 W/(m K).", "By the fitted force constants, the lowest optical mode at Γ is 44 cm⁻¹, with 81% of its kinetic energy on Sr (62% on Sr2 and 19% on Sr1) and 19% on S (16% on S3); and the lowest mode of the waves that double the cell, at q = (0, 1/2, 1/2), is 28 cm⁻¹, with 83% of its kinetic energy on Sr (49% on Sr2 and 33% on Sr1) and 17% on S (11% on S3). Under 40 cm⁻¹ the fit can be off by tens of cm⁻¹, and can hide a weak instability.", "At 600 K its phonons are strongly damped. Heat then also shifts their frequencies, which is left out, and can change the value by a third or more.", "A separate calculation of its harmonic spectrum, by frozen waves, found no imaginary mode at its own wavevectors."]}, "run_times": {"this_property": ["Drawing of randomly displaced supercells: 1 s on 4 vCPUs (Intel Xeon).", "r²SCAN+rVV10 single point, 104 runs: from 8 s (42 atoms, 6 k-points) to 37 s (70 atoms, 12 k-points) on 16 vCPUs (AMD EPYC), summing to 27 min.", "r²SCAN DFPT permittivity and Born charges with their ground state (14 atoms, 32 k-points, further k-points of its own for the field's response): 15 s on 16 vCPUs (AMD EPYC).", "phono3py and FourPhonon, phonon Boltzmann transport with three-phonon scattering and randomly sampled four-phonon processes, after a fit of force constants to given forces (14 atoms, 630 three-phonon q-points): 4.2 min on 16 vCPUs (Intel Xeon).", "Together these used 8.5 vCPU-hours."]}}